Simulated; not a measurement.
{"formula": "La2Ti2O5Se2", "space_group": "C2/m", "property": "large polarons", "method": {"name": "r²SCAN, by Fröhlich's model and Feynman's solution of it, from the band masses, the Born charges and the vibrations at Γ", "program": "dft", "known_error": "In our tests on six simple semiconductors and halides, the electrons' coupling lay within 20% of the value that follows from measurements in five (listed by Devreese, arXiv:cond-mat/0004497) and was half of it in CuCl (whose measured phonon we took from memory), and holes, edges of d or f bands and compounds of Pb, Bi or Po weren't tested."}, "notes": ["Spin–orbit coupling is left out. Where an edge is made of the levels of Se, other than s levels, it can change that carrier's mass severalfold, and the other values change with the mass.", "Masses are in electron masses, at the polar phonons' energy from each band edge, and α is the Fröhlich coupling. The model leaves out short-range forces, which can trap a carrier whatever its α.", "Here k is in the reciprocal vectors of the cell that is given."], "caution": "Some of these results are doubtful; see the notes after them.", "values": {"electron_frohlich_coupling": 2.21, "electron_polaron_binding_meV": 135, "electron_polaron_mass_m_e": 2.2, "hole_frohlich_coupling": 1.94, "hole_polaron_binding_meV": 118, "hole_polaron_mass_m_e": null, "mean_longitudinal_polar_phonon_meV": 60}, "structure": {"cell": {"a": 5.594, "b": 5.588, "c": 12.422, "beta": 102.67}, "sites": [["La", "4i", 0.3429, 0, 0.6853], ["Ti", "4i", 0.0549, 0, 0.1478], ["O", "2a", 0, 0, 0], ["O", "8j", 0.1499, 0.246, 0.8184], ["Se", "4i", 0.2013, 0, 0.4019]], "relaxed_in": "r²SCAN", "starting_structure": "a calculated one from the Alexandria database"}, "ground_state": {"method": "r²SCAN", "program": "dft", "energy_above_hull_meV_per_atom": 42, "magnetic_order": "none"}, "notes_on_the_results": {"notes": ["ε∞ is 6.62 and ε₀ is 33.6, and 1/ε∞ − 1/ε₀, as a mean over directions, is 0.120. The longitudinal polar modes that screen most lie between 32 and 117 meV. One mean stands for them only roughly.", "Electrons, at Γ: the conductivity mass is 1.3, and α uses ⟨√m⟩² = 1.4. Summed over the polar modes, α is 2.21, and with a mean phonon of 59 meV the length √(ħ/2mω) is 6.7 Å. The polaron is bound by 135 meV, and its mass is 2.2. With the band's anisotropy, the coupling adds to the polaron's mass, to first order, as α = 2.75 would in a round band. By direction and band, the masses run from about 0.80 to 8.6 or more, so one mass stands for them only roughly. The band is no ellipsoid, and by a rough estimate its warping could change the polaron's mass by a tenth to a fifth.", "Holes, at the zone-boundary point k = (0, 0, 0.5): the conductivity mass is 0.74, and α uses ⟨√m⟩² = 1.1. Summed over the polar modes, α is 1.94, and with a mean phonon of 59 meV the length √(ħ/2mω) is 7.7 Å. The polaron is bound by 118 meV, and its mass is 1.4. With the band's anisotropy, the coupling adds to the polaron's mass, to first order, as α = 2.96 would in a round band. By direction and band, the masses run from about 0.30 to 57 or more, so one mass stands for them only roughly. The conductivity mass and the polaron's mass are unsure, since they depend on how the band is interpolated and averaged between the calculated directions. The band is no ellipsoid, and by a rough estimate its warping could change the polaron's mass by over a fifth. So the polaron's mass counts as no value.", "Each band within 0.12 eV of an edge is calculated out to 0.4 Å⁻¹ from it, and interpolated smoothly between the calculated directions. The conductivity mass is from the carriers' mean squared speed in those bands, by Boltzmann's weights. Their kT is set to two fifths of the phonons' energy, so that a parabolic band's current would be carried at that energy.", "For the coupling and the range of masses, a band is taken as a parabola in each direction, which understates α and the polaron's mass where it flattens further out. Where it doesn't reach the phonons' energy, the parabola is fitted where it comes nearest to that, and is rough. In the coupling, a split-off band counts by its Boltzmann factor at 300 K, or is left out if it's over 0.04 eV away and flat in some direction. A polaron's mass is the conductivity mass times the factor that Feynman's whole solution gives for the ellipsoid that best fits its band.", "With so narrow a calculated gap, ε∞ and a light band's mass can be far off, and the polarons' values with them.", "The remaining notes are on the crystal's structure and ground state.", "At its size, the gap in r²SCAN is typically 20 to 40% too narrow, by our tests, and can be under half the real one."]}, "run_times": {"this_property": ["r²SCAN DFPT Γ-point phonons, permittivity and Born charges with their ground state (11 atoms, 120 k-points, further k-points of its own for the field's response): 71 s on 16 vCPUs (AMD EPYC).", "r²SCAN single point with band energies, 2 runs (11 atoms, 120 k-points, bands at 105 k-points): 10 to 12 s each on 16 vCPUs (AMD EPYC).", "Together these used 25 vCPU-minutes."]}}